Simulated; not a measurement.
{"formula": "YAu3", "space_group": "Pmmn", "property": "relaxed structure and ground state", "method": {"name": "BLYP", "program": "dft", "in_general": "The crystal is relaxed with density functional theory in a plane-wave PAW code, using BLYP, a GGA functional, with spin. DFT starts from a learned potential's guess (PET-MAD or PET-OMat) where that lies near the starting structure, and from the starting structure too where the guess goes far. A few collinear magnetic orders are tried wherever a moment survives, and the relaxation keeps the starting symmetry unless such an order lowers it. All this is at 0 K, for perfectly ordered crystals, without zero-point energy, spin–orbit coupling, a Hubbard U or long-range dispersion forces."}, "values": {"volume_Å3_per_atom": 21.84, "density_g_per_cm3": 12.92, "formation_energy_eV_per_atom": -0.819, "band_gap_eV": 0.0, "magnetic_order": "none"}, "structure": {"origin_choice": 2, "cell": {"a": 5.144, "b": 6.572, "c": 5.169}, "sites": [["Y", "2a", 0.25, 0.25, 0.1605], ["Au", "2b", 0.25, 0.75, 0.1648], ["Au", "4e", 0.25, 0.509, 0.6657]], "relaxed_in": "BLYP", "starting_structure": "a calculated one from the Materials Project", "before_relaxation": {"space_group": "Pmmn", "origin_choice": 2, "cell": {"a": 5, "b": 6.228, "c": 5.103}, "sites": [["Y", "2a", 0.25, 0.25, 0.1555], ["Au", "2b", 0.25, 0.75, 0.1691], ["Au", "4e", 0.25, 0.5077, 0.6614]]}}, "notes_on_the_results": {"notes": ["Relaxed YAu₃: space group Pmmn, 8 atoms in the primitive cell, 21.84 Å³ per atom, 12.92 g/cm³", "Neighbours: Y has 12 Au at 3.07 to 3.29 Å [anticuboctahedron]. Au1 has 8 Au (2 at 3.03, 2 at 3.04 and 4 at 3.21 Å) and 4 Y (2 at 3.07 and 2 at 3.29 Å) [anticuboctahedron]. Au2 has 8 Au at 3.03 to 3.40 Å and 4 Y (1 at 3.07, 1 at 3.12 and 2 at 3.15 Å) [anticuboctahedron].", "Formation energy: −0.819 eV per atom, from hcp Y (space group P6_3/mmc) and fcc Au (space group Fm-3m).", "Magnetism: no moments. No lower state came from starting with parallel spins.", "Band gap (BLYP): none, so it is a metal. The density of states at the Fermi level, averaged over about 0.1 eV, is 0.38 per eV per atom."]}, "run_times": {"this_calculation": ["BLYP single point, 5 runs (8 atoms): from 5 s (200 k-points, light settings) to 34 s (490 k-points) on 4 vCPUs (AMD EPYC), summing to 87 s.", "BLYP relaxation (8 atoms, 240 k-points, 7 steps): 16 s on 4 vCPUs (AMD EPYC).", "BLYP single point with band energies (8 atoms, 240 k-points, bands at 230 k-points): 48 s on 4 vCPUs (AMD EPYC).", "Together these used 10 vCPU-minutes."]}}